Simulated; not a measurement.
{"series": "CH2CCHC(CH2)O*, on the clean faces of conductors", "what_changes": "the face", "about": "These values are gathered from the members' own records, and the series may have further members that aren't given here. A pair of members is compared in the methods that have both. The methods disagree on it if two put it in opposite orders, each by more than any stated margin, and it's otherwise too close to tell if one is within that margin. Signs are counted likewise. A percentage is null where the mean size is within the margin. Agreement between methods doesn't show that they're right.", "quantities": [{"quantity": "the energy of 5 CH4(g) + H2O(g) → CH2CCHC(CH2)O* + 8.5 H2(g), in eV", "methods_and_checks": ["Plane-wave PAW DFT. rev-vdW-DF2 made the structures and vibrations, from starts that learned potentials proposed, and r²SCAN+rVV10, optB88-vdW and RPBE are single points on those structures. optB88-vdW is close kin to rev-vdW-DF2, so their agreement shows little, and RPBE has no dispersion, so it binds large fragments too weakly. A star marks what is adsorbed. Each fragment is alone in its cell on a clean face, where a film that grows is crowded and rough. Energies are electronic, with no zero-point energy unless they say so. Against 9 binding energies of H, O and small molecules on Ru, Rh and Ir, derived from measurements, the mean absolute error was 0.33 eV (29% of the mean size) in rev-vdW-DF2, 0.49 (43%) in r²SCAN+rVV10, 0.33 (29%) in optB88-vdW and 0.29 (25%) in RPBE. In rev-vdW-DF2, all of them were too strong. RPBE's error is mostly that of NH₃ and two alkanes, which it binds too weakly or not at all. In rev-vdW-DF2, 7 differences between them of over 0.2 eV (0.61 on average) were 25% off, and 100% had the right sign. So rev-vdW-DF2 missed our pass mark (0.2 eV and 25%, with differences under 50% off and 85% right in sign). Trends between faces are barely tested. No measured case had a halogen, a precursor or a large ligand, or was on Mo or a compound."], "members": [{"member": "Mo(110)", "rev-vdW-DF2": 2.97, "r²SCAN+rVV10": 3.4, "optB88-vdW": 3.0, "RPBE": 5.26}, {"member": "Mo(111)", "rev-vdW-DF2": 3.11, "r²SCAN+rVV10": 3.52, "optB88-vdW": 3.07, "RPBE": 5.26}, {"member": "NiAl(100)", "rev-vdW-DF2": 3.05, "r²SCAN+rVV10": 3.54, "optB88-vdW": 2.87, "RPBE": 4.94}, {"member": "NiSi(010)", "rev-vdW-DF2": 3.99, "r²SCAN+rVV10": 4.31, "optB88-vdW": 3.95, "RPBE": 6.1}, {"member": "PtSi(011)", "rev-vdW-DF2": 4.65, "r²SCAN+rVV10": 5.09, "optB88-vdW": 4.46, "RPBE": 6.16}, {"member": "RuAl(110)", "rev-vdW-DF2": 4.5, "r²SCAN+rVV10": 4.97, "optB88-vdW": 4.51, "RPBE": 6.71}, {"member": "ScSi(010)", "rev-vdW-DF2": 4.03, "r²SCAN+rVV10": 4.69, "optB88-vdW": 3.75, "RPBE": 5.82}, {"member": "η₂-CuAl(001)", "rev-vdW-DF2": 4.45, "r²SCAN+rVV10": 5.12, "optB88-vdW": 4.2, "RPBE": 6.34}], "agreement": {"margin": 0.05, "all methods but RPBE": {"on_each_member's_sign": {"agree": 8, "disagree": 0}, "on_each_pair's_order": {"agree": 22, "disagree": 3, "too_close_to_tell": 3}}, "all methods": {"on_each_member's_sign": {"agree": 8, "disagree": 0}, "on_each_pair's_order": {"agree": 21, "disagree": 5, "too_close_to_tell": 2}}, "r²SCAN+rVV10 against rev-vdW-DF2": {"on_each_member's_sign": {"agree": 8, "disagree": 0}, "on_each_pair's_order": {"agree": 24, "disagree": 0, "too_close_to_tell": 4}, "mean_difference": 0.486, "mean_absolute_difference_as_percent_of_the_mean_size": 12.7, "mean_absolute_difference_in_changes_between_members_as_percent_of_their_mean_size": 16.9}, "optB88-vdW against rev-vdW-DF2": {"on_each_member's_sign": {"agree": 8, "disagree": 0}, "on_each_pair's_order": {"agree": 24, "disagree": 1, "too_close_to_tell": 3}, "mean_difference": -0.118, "mean_absolute_difference_as_percent_of_the_mean_size": 3.3, "mean_absolute_difference_in_changes_between_members_as_percent_of_their_mean_size": 17.6}, "RPBE against rev-vdW-DF2": {"on_each_member's_sign": {"agree": 8, "disagree": 0}, "on_each_pair's_order": {"agree": 22, "disagree": 3, "too_close_to_tell": 3}, "mean_difference": 1.98, "mean_absolute_difference_as_percent_of_the_mean_size": 51.5, "mean_absolute_difference_in_changes_between_members_as_percent_of_their_mean_size": 37.1}}}]}